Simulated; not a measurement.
{"formula": "C8H12Br4CuN6", "space_group": "P2_1/c", "property": "magnetic ground state among collinear orders", "method": {"name": "r²SCAN+rVV10", "program": "dft", "known_error": "On insulators without a U in our tests, it told rightly whether a magnet has a net moment or is an antiferromagnet in 124 of 135, missed measured ordered moments by 0.4 μB on average, and gave an order to 9 of 22 that really have none. Its competing phases and elements may have used any of our builds. Put on one zero, their energies agreed within 0.13 meV per atom in nine of ten, but about one magnetic run in fifty ended in another state."}, "notes": ["The moments are spins alone, and a site's is that within a sphere whose radius is about 0.4 of its atom's shortest bond.", "A label such as Br1 counts that element's sites, in the structure's order.", "r²SCAN binds monovalent Cu in halides too weakly against divalent Cu and the metal, by 0.3 to 0.5 eV for each Cu atom in our tests against measurement. So it makes the real CuCl, CuBr and CuI unstable, and halides with less Cu too stable.", "Without a U, the gap in r²SCAN+rVV10 of a compound with moments on an open d shell can be several times too narrow."], "caution": "Some of these results are doubtful; see the notes after them.", "values": {"magnetic_order": "antiferromagnetic", "kind_of_order_is_decided_in_this_method": true, "net_moment_μB_per_formula_unit": 0.0, "site_moments_μB": {"Cu": [0.51, -0.51], "Br1": [0.08, -0.08], "Br2": [0.07, -0.07]}, "list_of_orders": [{"order": "the ground state's order (spins opposed in all of the Cu–Cu pairs at 7.21 Å, all at 7.32 Å and half at 7.79 Å)", "energy_meV_per_magnetic_atom": -6.2}, {"order": "spins opposed in none of the Cu–Cu pairs at 7.21 Å, all at 7.32 Å and half at 7.79 Å", "energy_meV_per_magnetic_atom": -5.8}, {"order": "spins opposed in all of the Cu–Cu pairs at 7.21 Å, none at 7.32 Å and all at 7.79 Å", "energy_meV_per_magnetic_atom": -0.6}, {"order": "spins opposed in all of the Cu–Cu pairs at 7.21 Å, none at 7.32 Å and half at 7.79 Å", "energy_meV_per_magnetic_atom": -0.6}, {"order": "parallel spins", "energy_meV_per_magnetic_atom": 0}]}, "structure": {"cell": {"a": 7.215, "b": 13.764, "c": 7.303, "beta": 100.84}, "sites": [["Cu", "2a", 0, 0, 0], ["C", "4e", 0.1289, 0.2425, 0.532], ["C", "4e", 0.3693, 0.1626, 0.9698], ["C", "4e", 0.3938, 0.1671, 0.4452], ["C", "4e", 0.4747, 0.2437, 0.9352], ["N", "4e", 0.0343, 0.7338, 0.9128], ["N", "4e", 0.2004, 0.1687, 0.0151], ["N", "4e", 0.2225, 0.1612, 0.4927], ["H", "4e", 0.095, 0.7041, 0.376], ["H", "4e", 0.0899, 0.6683, 0.8857], ["H", "4e", 0.1611, 0.0943, 0.4964], ["H", "4e", 0.3888, 0.7358, 0.6034], ["H", "4e", 0.4236, 0.0897, 0.9585], ["H", "4e", 0.4557, 0.0989, 0.4143], ["Br", "4e", 0.1757, 0.5511, 0.2527], ["Br", "4e", 0.2586, 0.5572, 0.7374]], "relaxed_in": "r²SCAN+rVV10", "starting_structure": "a measured one from the Crystallography Open Database"}, "ground_state": {"method": "r²SCAN+rVV10", "program": "dft", "energy_above_hull_meV_per_atom": 168}, "notes_on_the_results": {"notes": ["By their coarse meshes of k-points, the list's energies can be several meV off.", "Spins are opposed in all of the Cu–Cu pairs at 7.21 Å and in all at 7.30 Å. The spins form (1 0 −1) layers 2.8 Å apart, two up and two down. With its spins parallel, the net moment is 1.00 μB per formula unit, which counts the spin outside the spheres too.", "This is the lowest state found from nine collinear starts. The list's distances and energies, per Cu, are from rougher runs with fewer k-points, on the structure relaxed from parallel spins. With the two compared states relaxed and with the full k-points, this state lies 6.5 meV per Cu below parallel spins. The list leaves out further states, from −0.5 up."]}}